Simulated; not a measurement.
{"formula": "NiS", "space_group": "P6_3/mmc", "property": "a first look at the mean thermal expansion and, from orthorhombic up, each axis's", "method": {"name": "quasi-harmonic phonons in a learned potential, starting from the crystal as relaxed in r²SCAN", "program": "the learned potential PET-OMat", "settings": {"potential": "PET-OMat"}, "run_in": "PET-OMat", "by_quantity": ["Grüneisen parameter: PET-OMat, quasi-harmonic to first order, on a structure that the potential relaxed and DFT didn't, at 300 K", "heat capacity: PET-OMat, quasi-harmonic to first order, at constant pressure, on a structure that the potential relaxed and DFT didn't, at 300 K", "linear thermal expansion: PET-OMat, quasi-harmonic to first order, on a structure that the potential relaxed and DFT didn't, at 300 K; a mean over directions"], "in_general": "The potential, not DFT, relaxes the crystal, whose phonons are calculated with it pulled and pushed. Grüneisen's relation gives the expansion, at the volume of 0 K. A potential's phonons can change erratically with strain. Which axis expands most is often wrong. The potential gives the forces and stresses. Our own scripts relax the crystal and take its compliance and force constants by finite differences, phonopy interpolates those, and the scripts sum over the modes.", "caveats": ["This first-order formula was chosen here over the full quasi-harmonic one because it matched measured expansions better, and this crystal may have been among those compared."]}, "caution": "Some of these results are doubtful; see the notes after them.", "values": {"mean_linear_thermal_expansion_at_300_K_by_a_learned_potential_in_10⁻⁶/K": 12.7, "mean_linear_thermal_expansion_from_300_to_1000_K_by_a_learned_potential_in_10⁻⁶/K": null, "mean_Grüneisen_parameter_at_300_K_by_a_learned_potential": 1.94, "thermal_pressure_coefficient_at_300_K_by_a_learned_potential_in_MPa/K": 5.59, "Reuss_bulk_modulus_at_300_K_by_a_learned_potential_in_GPa": null, "heat_capacity_at_constant_pressure_at_300_K_by_a_learned_potential_in_J/(K·mol_of_atoms)": 23.8, "thermal_expansion_along_a_at_300_K_by_a_learned_potential_in_10⁻⁶/K": 18.8, "thermal_expansion_along_b_at_300_K_by_a_learned_potential_in_10⁻⁶/K": 18.8, "thermal_expansion_along_c_at_300_K_by_a_learned_potential_in_10⁻⁶/K": 0.5}, "structure": {"cell": {"a": 3.466, "c": 5.395}, "sites": [["Ni", "2a", 0, 0, 0], ["S", "2c", "1/3", "2/3", 0.25]], "relaxed_in": "r²SCAN", "starting_structure": "a measured one from the Crystallography Open Database"}, "notes_on_the_results": {"notes": ["Thermal expansion, quasi-harmonic to first order, in the learned potential PET-OMat, which learned PBE. The potential itself relaxed the crystal, to 13.33 Å³ per atom, and every value here is for that structure, which DFT didn't relax. The phonons are on a dense mesh, with the crystal pulled and pushed a little. The axes are those of its cell in P6_3/mmc, with a = 3.45 and c = 5.18 Å. The values along them are very unsure: the length of our pulls alone can part two equivalent directions by 10 × 10⁻⁶/K, as it did when hcp Zr was treated as orthorhombic. It leaves out electrons, spins, defects, melting and other changes of phase, and any anharmonicity beyond the modes' shift with strain. PET-OMat takes no spins as input, and learned mostly from parallel ones.", "At 300 K the mean linear coefficient is 12.7 × 10⁻⁶/K: 18.8 across c and 0.5 along c. The mean coefficient is 8.0 at 100 K, 11.7 at 200 K, 13.1 at 400 K, 13.3 at 500 K and 13.5 at 700 K. By 1000 K its length along an axis has changed by over 1.7%, beyond which this first-order theory isn't trusted. At face value, and if the crystal stays solid, it gives an average of 13.4 from 300 to 1000 K, which isn't counted as a result. The modes and the stiffness are kept as at 0 K, so a real crystal's coefficient usually rises further when hot.", "At 300 K the coefficient is the mean Grüneisen parameter, 1.94, times the heat capacity, 2.89 J/(K cm³), over three times the bulk modulus, 146.7 GPa by Reuss's bound, all at the volume that zero-point motion gives at 0 K. The first two multiply to the thermal pressure coefficient, by which the pressure rises at fixed volume: 5.59 MPa/K.", "The lowest third of the modes, at 94 cm⁻¹ on average and with 85% of their kinetic energy on Ni, have a Grüneisen parameter of 1.57, and add 3.6 × 10⁻⁶/K to the mean coefficient. For the middle third (171 cm⁻¹, 54% on Ni) those are 2.16 and 4.8, and for the highest (261 cm⁻¹, 88% on S) 2.10 and 4.3.", "If the cell were held, the thermal pressure would grow by 6.15 across c and 4.56 along c, in MPa/K. The compliances that turn that into strain, at the volume of 0 K, are S₁₁ + S₁₂ = 5.49, S₁₃ = −3.28 and S₃₃ = 8.94 per TPa.", "Zero-point motion changes the static crystal's volume by +0.59%, and warming to 300 K by a further +0.78%. The bulk modulus, 122.2 GPa in the static crystal, rises with that, where a crystal's usually falls. So the 177.9 GPa that it comes to when warm isn't counted as a result, and the coefficients, which are divided by it, are less sure. The heat capacity at 300 K is 23.3 J/(K·mol of atoms) at constant volume, and 23.8 at constant pressure."], "on_the_method": {"caveats": ["The phonons are on a dense mesh, with the crystal pulled and pushed a little. The axes are those of its cell in P6_3/mmc, with a = 3.45 and c = 5.18 Å. The values along them are very unsure: the length of our pulls alone can part two equivalent directions by 10 × 10⁻⁶/K, as it did when hcp Zr was treated as orthorhombic. It leaves out electrons, spins, defects, melting and other changes of phase, and any anharmonicity beyond the modes' shift with strain."]}}, "run_times": {"this_calculation": ["The learned potential PET-OMat, relaxation (4 atoms): 10 s on 4 vCPUs (AMD EPYC).", "The learned potential PET-OMat, relaxation, and quasi-harmonic phonons in supercells (4-atom unit cell): 73 s on 4 vCPUs (AMD EPYC).", "Together these used 5.5 vCPU-minutes."]}}